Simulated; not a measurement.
{"formula": "BaSrNF", "space_group": "R3m", "property": "phonon spectrum", "method": {"name": "harmonic phonons by finite displacements in r²SCAN", "program": "The DFT code for the forces and phonopy 4.13 for the interpolation, with our own scripts for the force constants and sums", "known_error": "In our tests of r²SCAN on insulators without moments, the highest optical frequency at Γ, without any longitudinal shift, was typically 1.3% from the measured one (91 crystals) and the entropy at 298 K 1.2% (62), with nine in ten within about 6 and 4%, but one soft polar mode was 30% too low."}, "notes": ["The force constants are from frozen waves at 8 distinct wavevectors, on a superlattice that is at least 15 Å across.", "The LO–TO splitting is from Born charges and ε∞ found by perturbation theory with r²SCAN.", "The optical frequencies at Γ are without the shift of the longitudinal modes.", "The sums over the modes are given whether or not the crystal survives to each temperature, and leave out anharmonicity and thermal expansion.", "An instability between the calculated wavevectors could be missed, as could a weak one to a uniform strain.", "The Debye temperature is that of a Debye spectrum with the same mean frequency, and can lie far from the usual one, which rests on the sound waves.", "The dispersion's lines are in the reciprocal axes of the conventional cell, and run from Γ up to the wave that doubles the primitive cell. A point with * is interpolated, which is least sure for the lowest branches, and can make a real mode imaginary. At ζ = 0 the longitudinal modes have their shift for that direction.", "Wavevectors q are in the reciprocal axes of the conventional cell.", "The remaining notes are on the crystal's structure and ground state.", "The gap in r²SCAN is typically 20 to 30% too narrow, by our tests."], "structure": {"cell": {"a": 3.795, "c": 19.904}, "sites": [["Ba", "3a", 0, 0, 0], ["Sr", "3a", 0, 0, 0.1864], ["N", "3a", 0, 0, 0.5921], ["F", "3a", 0, 0, 0.776]], "relaxed_in": "r²SCAN", "starting_structure": "a calculated one from the Alexandria database"}, "values": {"has_imaginary_modes": false, "highest_frequency_cm-1": 482, "optical_frequencies_at_gamma_cm-1": [84, 84, 135, 135, 147, 198, 236, 236, 439], "highest_longitudinal_frequency_at_gamma_cm-1": 481, "frequencies_at_zone_boundary_cm-1": {"q = (0, 0, 3/2)": [20, 20, 81, 81, 82, 133, 133, 159, 238, 238, 278, 482], "q = (0, 1/2, 1)": [76, 91, 105, 116, 136, 152, 165, 174, 189, 245, 285, 421], "q = (1/2, 0, 1/2)": [78, 92, 105, 107, 140, 148, 155, 176, 183, 242, 288, 434]}, "dispersion_cm-1": {"(ζ, 0, 0)": {"ζ = 0": [0, 0, 0, 84, 84, 135, 147, 154, 198, 236, 430, 439], "ζ = 3/8*": [67, 73, 100, 116, 138, 149, 158, 170, 178, 242, 313, 431], "ζ = 3/4": [59, 68, 93, 94, 129, 138, 150, 159, 176, 238, 369, 430], "ζ = 9/8*": [35, 54, 64, 85, 102, 133, 143, 162, 194, 239, 363, 449], "ζ = 3/2": [76, 91, 105, 116, 136, 152, 165, 174, 189, 245, 285, 421]}, "(ζ, ζ, 0)": {"ζ = 0": [0, 0, 0, 84, 84, 135, 147, 154, 198, 236, 430, 439], "ζ = 1/6*": [50, 71, 97, 107, 134, 141, 150, 162, 176, 250, 362, 421], "ζ = 1/4": [76, 92, 111, 129, 143, 151, 155, 166, 171, 274, 316, 404], "ζ = 1/3*": [91, 102, 106, 145, 148, 149, 159, 161, 173, 268, 340, 377], "ζ = 1/2": [76, 91, 105, 116, 136, 152, 165, 174, 189, 245, 285, 421]}, "(0, 0, ζ)": {"ζ = 0": [0, 0, 0, 84, 84, 135, 135, 186, 236, 236, 274, 481], "ζ = 3/8*": [8, 8, 28, 84, 84, 135, 135, 183, 236, 236, 275, 481], "ζ = 3/4*": [14, 14, 53, 82, 82, 134, 134, 174, 237, 237, 276, 481], "ζ = 9/8*": [19, 19, 74, 81, 81, 133, 133, 164, 237, 237, 278, 481], "ζ = 3/2": [20, 20, 81, 81, 82, 133, 133, 159, 238, 238, 278, 482]}}, "density_of_states": {"bin_width_cm-1": 25, "percent_of_modes": [0, 2, 6, 14, 11, 17, 21, 4, 0, 4, 4, 1, 2, 2, 1, 2, 5, 2, 0, 0]}, "mean_frequency_cm-1": 178, "mean_frequency_by_element_cm-1": {"Ba": 101, "Sr": 131, "N": 321, "F": 158}, "debye_temperature_of_the_mean_frequency_K": 341, "widest_gap_cm-1": 0, "zero_point_energy_meV_per_atom": 33.1, "vibrational_free_energy_meV_per_atom": {"50 K": 33, "100 K": 28, "200 K": 9, "298 K": -21, "600 K": -155, "1000 K": -392}, "vibrational_entropy_J_per_K_mol_atoms": {"50 K": 3.7, "100 K": 11.8, "200 K": 24.8, "298 K": 33.7, "600 K": 50.4, "1000 K": 63.0}, "isochoric_heat_capacity_J_per_K_mol_atoms": {"50 K": 7.6, "100 K": 15.6, "200 K": 21.3, "298 K": 23.1, "600 K": 24.5, "1000 K": 24.8}, "isochoric_specific_heat_at_298_K_J_per_g_K": 0.358, "mean_on_site_force_constant_N_per_m": {"Ba": 100, "Sr": 101, "N": 91, "F": 30}, "rms_displacement_along_one_axis_at_298_K_Å": {"Ba": 0.098, "Sr": 0.097, "N": 0.106, "F": 0.141}, "rms_displacement_along_one_axis_at_0_K_Å": {"Ba": 0.038, "Sr": 0.042, "N": 0.066, "F": 0.077}, "rms_displacement_by_axis_at_298_K_Å": {"Ba": {"c": 0.099, "perpendicular to c": 0.098}, "Sr": {"c": 0.096, "perpendicular to c": 0.097}, "N": {"c": 0.112, "perpendicular to c": 0.103}, "F": {"c": 0.131, "perpendicular to c": 0.146}}}, "ground_state": {"method": "r²SCAN", "program": "dft", "energy_above_hull_meV_per_atom": 16, "magnetic_order": "none"}, "notes_on_the_results": {"notes": ["The zone's boundary is listed only where a wave doubles the cell. The softest mode there has 53% of its kinetic energy on Ba and 39% on Sr, and moves the atoms mostly perpendicular to c.", "The spectrum has no gap wider than 6 cm⁻¹."]}, "run_times": {"this_property": ["r²SCAN single point, 29 runs: from 7 s (4 atoms, 256 k-points) to 21 s (8 atoms, 128 k-points) on 4 vCPUs (AMD EPYC), summing to 7.4 min.", "r²SCAN single point, 28 runs (16 atoms, 64 k-points): 7 to 14 s each on 16 vCPUs (AMD EPYC), summing to 5.3 min.", "r²SCAN DFPT permittivity and Born charges with their ground state (4 atoms, 196 k-points, further k-points of its own for the field's response): 16 s on 4 vCPUs (AMD EPYC).", "phonopy, phonon spectrum and thermal properties from given force constants (4 atoms): 2 s on 4 vCPUs (AMD EPYC).", "phonopy, phonon density of states from given force constants (4 atoms): 1 s on 4 vCPUs (AMD EPYC).", "phonopy, phonon dispersion from given force constants (4 atoms): 2 s on 4 vCPUs (AMD EPYC).", "Together these used 1.9 vCPU-hours."]}}